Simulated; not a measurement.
{"material": "amorphous SiO₂/largely crystalline HfO₂ with an oxide layer of La, at 3.6×10¹⁴ cations/cm²", "family": "thinner and thicker dipole layers between amorphous silica and largely crystalline hafnia", "design": {"dopant": "La", "codopant": null, "share": 50, "cations": 4}, "added_cations_1e14_per_cm2": {"La": 3.63}, "method": "Learned potentials made this structure. NEP89 quenched the two films, and PET-MAD relaxed them, and then, with every mass set to 25 u, melted the middle of the stack at 5000 K, held it at 3200 K for 4.5 ps, cooled it to 1400 K in 9 ps and then to 100 K, and relaxed it. r²SCAN at 500 eV (PAW, Γ point, dipole correction) then relaxed it for up to 12 steps, towards 0.12 eV/Å. Atoms tagged 0 stayed where the potentials put them, and those tagged 2 moved as one body. The undoped stacks' and crystalline oxides' values were calculated beforehand in the DFT code, with the same PAW files. A threshold shift is the vacuum step of a blank, which is the same stack with a layer of HfO₂, less this stack's. The blank's layer has as many cations as this one. What HSE06 adds to the blank is taken from a blank with eight. No cell was tested for whether bonds still join the silica to the hafnia.", "check_against_measurements": "At this dose the method failed its check. With La, Al and Y, mean shifts from the blank were 0.165 V off, where predicting no shift gives 0.166, though the three came out in the measured order. From the stack with no layer, which wasn't the check's zero, they were 0.05 V off. The measured values were interpolated or scaled from other doses, and the other elements and quantities are unchecked at this one. Measured with La alone, in other stacks: −55 mV for each 10¹⁴/cm² (Suarez-Segovia et al., IEEE Electron Device Letters), and −0.35 V from a cap of unknown dose (Sato et al., VLSI Symposium 2008).", "limits": "There is no silicon channel, gate metal or fixed charge, and the layer was put at the interface by hand. The potentials have no explicit long-range electrostatics. PET-MAD's energies favour large dipoles more than r²SCAN's do, so it probably exaggerates differences between layers. The slab's free faces can set its gap. The melt's height is fixed by an assumed volume for each oxide, which the added thickness mostly repeats.", "note": "This is one small glass. Its step scatters from glass to glass by 0.6 to 1.2 V, depending on the layer, so only the mean of many is a prediction. A state's shares are as the DFT code divides it among the atoms, and another division would give other shares.", "zero_of_the_shifts": "The blank only adds HfO₂ to HfO₂, which should shift nothing, yet its vacuum step lies 0.21 ± 0.05 V from that of the stack with no layer, for an unknown cause. So the zero of these shifts is unsure by about that much, and those from the blank were mostly more negative than the measured ones.", "threshold_shift_of_all_cells_V": {"mean": -0.358, "standard_error": 0.069, "cells": 128, "mean_from_the_stack_with_no_layer": -0.145}, "r2SCAN": {"vacuum_step_hafnia_less_silica_eV": -0.923, "slab_gap_eV": 4.445, "highest_filled_state_shares": {"Si": 0.0, "O": 0.96, "Hf": 0.04, "La": 0.0}, "lowest_empty_state_shares": {"Si": 0.01, "O": 0.44, "Hf": 0.48, "La": 0.08}, "threshold_shift_V": -1.049, "largest_force_left_eV_per_angstrom": 0.384, "dopants": {"La": {"effective_coordination_number": 5.28, "oxygen_bond_angstrom": 2.424, "share_of_its_oxygens_on_Si": 0.35, "share_of_its_oxygens_on_Hf": 0.75}}, "Si_O_Si_bridges": 43, "oxygens_on_one_Si": 10, "O_O_bonds": 0}, "structure_from_the_learned_potentials": {"cell_angstrom": [10.5, 10.5, 28.0], "elements": "Si O O O O O Si Si Si O O Si O O O O Si O Si O O Si Si O O O Si O O Si O O Si Si O Si O Si O O Si Si Si O O O O O Si O O O O O O O O O Si O O O Si O Si O Si O O O Si O Hf Hf Hf O O O O O O O O O O O O Hf Hf Hf O O Hf Hf Hf O Hf Hf O Hf Hf O O O O O Hf O O O Hf Hf O Hf O O O Hf O Hf O O O O O O O O Hf O O O O O O Hf Hf Hf O Hf O O O O O La La O O O O La O La", "tags": "1110001011101001010110000001010001111000110010010101001010110110100101012222112221122111111211222121212111221111211122122111122222122121222111221111111111", "positions_angstrom": [[10.024, 6.443, 10.928], [9.109, 5.595, 9.852], [2.36, 9.618, 10.767], [1.648, 9.165, 5.595], [3.771, 7.743, 5.217], [7.476, 1.032, 5.858], [2.047, 1.896, 12.824], [8.667, 5.42, 8.272], [8.204, 6.305, 16.182], [0.502, 5.238, 11.528], [7.208, 3.218, 12.189], [5.131, 8.196, 6.004], [6.812, 1.424, 10.158], [7.151, 5.95, 8.152], [3.136, 3.356, 7.161], [0.593, 7.535, 10.336], [9.757, 3.975, 6.249], [4.384, 0.506, 9.927], [4.71, 3.02, 7.133], [6.26, 0.933, 12.86], [1.669, 4.227, 9.419], [0.182, 9.459, 6.211], [2.316, 7.725, 5.914], [6.136, 0.165, 7.881], [9.752, 8.157, 5.874], [8.655, 4.036, 7.438], [6.038, 0.501, 6.321], [0.474, 10.246, 15.894], [9.465, 2.635, 5.444], [0.882, 3.85, 10.791], [4.958, 1.707, 6.195], [1.26, 6.576, 5.494], [10.224, 6.617, 6.059], [3.739, 10.344, 11.278], [3.282, 1.016, 12.326], [7.106, 1.648, 11.71], [9.788, 3.199, 14.628], [5.891, 5.716, 7.163], [1.317, 1.88, 8.462], [0.708, 3.971, 6.966], [5.593, 1.197, 9.112], [6.2, 4.412, 12.784], [0.189, 0.71, 8.621], [9.818, 6.382, 7.631], [7.012, 5.794, 12.696], [0.458, 9.828, 7.787], [9.933, 0.17, 5.496], [2.204, 2.45, 14.32], [9.016, 1.282, 6.212], [10.151, 2.821, 10.718], [6.062, 6.858, 5.989], [10.337, 0.331, 10.138], [9.345, 1.273, 7.832], [4.539, 5.926, 8.054], [3.317, 7.386, 9.891], [2.402, 7.455, 7.524], [9.153, 7.095, 12.118], [9.585, 5.311, 5.321], [10.068, 1.319, 11.377], [1.985, 3.198, 11.798], [4.741, 8.423, 7.575], [0.644, 1.122, 12.553], [8.009, 6.921, 13.309], [5.104, 2.772, 8.677], [2.094, 8.017, 10.835], [5.697, 9.625, 5.498], [1.774, 3.389, 8.031], [2.252, 7.522, 12.363], [5.662, 4.224, 6.563], [4.858, 4.368, 11.972], [3.788, 7.325, 8.331], [7.163, 8.28, 13.58], [4.49, 4.524, 22.343], [7.99, 9.777, 22.361], [6.24, 1.86, 21.246], [7.99, 0.745, 20.968], [3.514, 4.198, 16.712], [5.887, 9.443, 17.997], [6.242, 8.483, 22.73], [4.491, 3.272, 20.758], [7.994, 8.526, 20.775], [6.301, 7.24, 19.161], [8.602, 7.672, 16.906], [6.238, 5.672, 22.775], [6.237, 0.426, 22.782], [4.697, 1.712, 17.106], [5.977, 4.31, 17.801], [2.422, 5.782, 17.624], [4.484, 8.163, 18.574], [5.09, 5.303, 15.866], [9.774, 7.617, 19.185], [4.49, 0.744, 20.961], [0.928, 3.744, 15.426], [1.136, 3.166, 18.7], [4.49, 9.779, 22.358], [0.99, 0.746, 20.961], [0.99, 4.526, 22.348], [7.825, 3.543, 18.391], [4.492, 8.524, 20.774], [6.452, 0.712, 17.367], [7.989, 4.524, 22.346], [4.137, 6.809, 17.086], [2.74, 0.429, 22.779], [8.016, 2.144, 16.94], [6.319, 2.086, 19.078], [2.749, 4.485, 19.105], [2.742, 7.114, 21.255], [9.737, 3.232, 22.721], [0.972, 2.162, 16.895], [3.99, 9.515, 14.882], [4.404, 3.201, 18.506], [1.07, 8.53, 18.613], [9.743, 8.485, 22.731], [7.931, 8.384, 18.597], [1.307, 7.39, 16.951], [8.276, 10.275, 17.99], [7.991, 6.0, 20.963], [9.739, 1.863, 21.25], [4.132, 6.292, 14.437], [9.742, 7.116, 21.256], [2.742, 5.673, 22.776], [2.647, 7.186, 19.195], [6.615, 0.318, 15.393], [0.766, 4.63, 17.33], [2.727, 1.939, 19.04], [2.741, 3.233, 22.713], [0.986, 3.272, 20.764], [9.741, 0.428, 22.783], [2.74, 1.862, 21.244], [7.99, 3.273, 20.761], [8.623, 1.114, 12.039], [9.74, 5.673, 22.776], [0.992, 5.997, 20.962], [1.586, 5.449, 14.687], [0.99, 8.523, 20.774], [5.723, 9.665, 13.845], [0.99, 9.779, 22.357], [6.241, 7.115, 21.254], [6.239, 3.231, 22.715], [9.944, 0.725, 17.23], [6.622, 6.449, 15.947], [9.699, 2.464, 18.973], [4.492, 5.998, 20.957], [2.74, 8.485, 22.728], [6.033, 4.026, 14.397], [2.292, 7.852, 14.859], [2.756, 0.585, 16.43], [4.734, 9.388, 12.078], [2.989, 9.421, 18.006], [0.45, 10.38, 18.609], [8.493, 4.968, 17.106], [2.992, 5.326, 12.723], [8.798, 6.328, 14.629], [7.764, 2.321, 14.591]]}, "structure_after_r2SCAN": {"cell_angstrom": [10.5, 10.5, 28.0], "elements": "Si O O O O O Si Si Si O O Si O O O O Si O Si O O Si Si O O O Si O O Si O O Si Si O Si O Si O O Si Si Si O O O O O Si O O O O O O O O O Si O O O Si O Si O Si O O O Si O Hf Hf Hf O O O O O O O O O O O O Hf Hf Hf O O Hf Hf Hf O Hf Hf O Hf Hf O O O O O Hf O O O Hf Hf O Hf O O O Hf O Hf O O O O O O O O Hf O O O O O O Hf Hf Hf O Hf O O O O O La La O O O O La O La", "tags": "1110001011101001010110000001010001111000110010010101001010110110100101012222112221122111111211222121212111221111211122122111122222122121222111221111111111", "positions_angstrom": [[10.151, 6.494, 10.804], [9.17, 5.597, 9.828], [2.475, 9.657, 10.756], [1.648, 9.165, 5.595], [3.771, 7.743, 5.217], [7.476, 1.032, 5.858], [2.212, 1.974, 12.794], [8.667, 5.42, 8.272], [8.83, 6.071, 15.921], [0.6, 5.304, 11.478], [7.405, 3.274, 11.967], [5.131, 8.196, 6.004], [6.938, 1.423, 10.081], [7.151, 5.95, 8.152], [3.136, 3.356, 7.161], [0.721, 7.558, 10.168], [9.757, 3.975, 6.249], [4.478, 0.529, 9.944], [4.71, 3.02, 7.133], [6.366, 1.034, 12.776], [1.711, 4.262, 9.386], [0.182, 9.459, 6.211], [2.316, 7.725, 5.914], [6.136, 0.165, 7.881], [9.752, 8.157, 5.874], [8.655, 4.036, 7.438], [6.038, 0.501, 6.321], [1.175, 10.112, 15.56], [9.465, 2.635, 5.444], [0.979, 3.894, 10.788], [4.958, 1.707, 6.195], [1.26, 6.576, 5.494], [10.224, 6.617, 6.059], [3.864, 10.36, 11.293], [3.423, 1.039, 12.332], [7.255, 1.686, 11.628], [10.141, 3.114, 14.31], [5.891, 5.716, 7.163], [1.317, 1.88, 8.462], [0.708, 3.971, 6.966], [5.656, 1.218, 9.108], [6.428, 4.494, 12.517], [0.189, 0.71, 8.621], [9.818, 6.382, 7.631], [7.34, 5.817, 12.567], [0.458, 9.828, 7.787], [9.933, 0.17, 5.496], [2.452, 2.623, 14.23], [9.016, 1.282, 6.212], [10.266, 2.849, 10.736], [6.062, 6.858, 5.989], [10.4, 0.343, 10.151], [9.345, 1.273, 7.832], [4.539, 5.926, 8.054], [3.39, 7.402, 9.898], [2.402, 7.455, 7.524], [9.324, 7.297, 11.918], [9.585, 5.311, 5.321], [10.208, 1.349, 11.393], [2.138, 3.254, 11.73], [4.741, 8.423, 7.575], [0.824, 1.158, 12.528], [8.296, 6.982, 13.161], [5.104, 2.772, 8.677], [2.157, 8.069, 10.787], [5.697, 9.625, 5.498], [1.774, 3.389, 8.031], [2.255, 7.57, 12.314], [5.662, 4.224, 6.563], [5.096, 4.609, 11.694], [3.788, 7.325, 8.331], [7.407, 8.282, 13.531], [5.292, 4.448, 22.202], [8.792, 9.7, 22.22], [7.042, 1.783, 21.105], [8.792, 0.668, 20.828], [4.365, 4.262, 16.609], [6.67, 9.338, 17.802], [7.044, 8.406, 22.59], [5.293, 3.195, 20.617], [8.796, 8.45, 20.635], [7.075, 7.184, 19.034], [9.25, 7.332, 16.807], [7.04, 5.595, 22.635], [7.039, 0.349, 22.641], [5.541, 1.779, 16.976], [6.901, 4.303, 18.146], [3.137, 5.767, 17.511], [5.268, 8.102, 18.444], [5.47, 5.504, 15.46], [10.572, 7.59, 19.038], [5.292, 0.667, 20.82], [1.109, 3.818, 15.357], [1.887, 3.097, 18.565], [5.291, 9.702, 22.217], [1.792, 0.669, 20.821], [1.792, 4.449, 22.208], [8.632, 3.334, 18.304], [5.294, 8.447, 20.634], [7.227, 0.603, 17.198], [8.79, 4.447, 22.206], [4.837, 6.84, 16.938], [3.542, 0.352, 22.638], [8.801, 1.974, 16.755], [7.21, 1.889, 18.932], [3.524, 4.44, 18.962], [3.544, 7.038, 21.114], [10.538, 3.156, 22.581], [1.545, 2.173, 16.703], [4.392, 9.623, 14.883], [5.227, 3.272, 18.385], [1.877, 8.542, 18.535], [10.545, 8.408, 22.591], [8.716, 8.25, 18.438], [2.025, 7.418, 16.876], [9.08, 10.091, 17.691], [8.792, 5.923, 20.822], [10.541, 1.786, 21.109], [4.436, 6.541, 14.187], [10.543, 7.039, 21.116], [3.544, 5.596, 22.635], [3.425, 7.122, 19.064], [7.159, 0.312, 15.201], [1.468, 4.625, 17.318], [3.519, 1.909, 18.845], [3.543, 3.156, 22.573], [1.787, 3.196, 20.624], [10.543, 0.351, 22.642], [3.542, 1.785, 21.104], [8.791, 3.196, 20.62], [8.753, 1.132, 12.038], [10.542, 5.596, 22.636], [1.794, 5.92, 20.821], [1.918, 5.439, 14.625], [1.792, 8.446, 20.634], [6.024, 9.733, 13.758], [1.792, 9.703, 22.216], [7.043, 7.038, 21.114], [7.041, 3.154, 22.574], [10.656, 0.616, 16.9], [7.238, 6.144, 15.787], [10.477, 2.363, 18.895], [5.293, 5.921, 20.817], [3.542, 8.408, 22.588], [6.185, 4.061, 14.099], [2.422, 8.149, 14.716], [3.523, 0.66, 16.525], [4.877, 9.399, 12.069], [3.783, 9.428, 18.023], [1.299, 10.394, 18.26], [9.305, 4.612, 16.545], [3.196, 5.419, 12.614], [9.277, 6.381, 14.343], [8.052, 2.5, 14.499]]}, "run_times": ["melt and quench of 2 cells with the learned potential PET-MAD, 64 runs (154 atoms): 1,943 to 4,357 s each on 4 vCPUs (AMD EPYC, Intel Xeon).", "r²SCAN relaxation, 128 runs (154 atoms): 103 to 865 s each on 16 vCPUs (AMD EPYC, Intel Xeon).", "HSE06 single point, 4 runs (154 atoms): 361 to 417 s each on 16 vCPUs (AMD EPYC)."]}